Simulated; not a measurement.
{"formula": "NaFe2(SO3)2(OH)·H2O", "space_group": "P-1", "property": "Bader charges", "method": {"name": "r²SCAN+U+rVV10 (U = 2.5 eV on Fe), with Bader's analysis of the density", "program": "our DFT code", "known_error": "In our tests on over 100 crystals, our DFT code's and VASP's mean charges of an element differed by 0.01 e in the median, and by about 0.3 e at most, in perchlorates, where our DFT code's match a calculation with all the electrons."}, "notes": ["Sites are numbered by element in the order of the structure's list, and are given only where an element's atoms differ by 0.05 e or more.", "A Bader charge is not an oxidation state: in a salt it's usually smaller, and in an alloy it also counts how the atoms share the space.", "Our own script averages the atoms' charges, and gives any maximum of the density on a bond between two like atoms of a non-metal or metalloid to those atoms.", "The remaining notes are on the crystal's structure and ground state.", "In our tests on oxides, the gap in r²SCAN with a U missed measured ones by 0.5 eV on average, and was about as often too wide as too narrow.", "r²SCAN+U+rVV10 can choose the wrong magnetic order, or give one to a crystal that really has none."], "caution": "The crystal's structure or ground state is in some doubt; see the notes after the results.", "values": {"mean_charges_e": {"Na": 0.9, "Fe": 1.53, "H": 0.62, "S": 2.6, "O": -1.38}, "charges_of_unlike_sites_e": {"O1": -1.41, "O2": -1.27, "O3": -1.33, "O4": -1.4, "O5": -1.4, "O6": -1.4, "O7": -1.41, "O8": -1.4}, "mean_basin_volumes_Å3": {"Na": 9.1, "Fe": 9.7, "H": 1.8, "S": 14.0, "O": 14.7}}, "structure": {"cell": {"a": 6.304, "b": 7.754, "c": 8.967, "alpha": 101.59, "beta": 109.39, "gamma": 111.32}, "sites": [["Na", "2i", 0.0756, 0.1849, 0.4177], ["Fe", "1a", 0, 0, 0], ["Fe", "1d", 0.5, 0, 0], ["Fe", "2i", 0.3156, 0.8302, 0.309], ["H", "2i", 0.0574, 0.5567, 0.7694], ["H", "2i", 0.1056, 0.7124, 0.9924], ["H", "2i", 0.1948, 0.4449, 0.233], ["S", "2i", 0.2563, 0.2546, 0.8005], ["S", "2i", 0.4323, 0.6897, 0.6474], ["O", "2i", 0.0118, 0.8373, 0.3482], ["O", "2i", 0.0831, 0.5063, 0.2026], ["O", "2i", 0.2032, 0.8518, 0.0683], ["O", "2i", 0.2351, 0.0771, 0.8624], ["O", "2i", 0.2907, 0.2571, 0.2421], ["O", "2i", 0.3208, 0.7345, 0.7694], ["O", "2i", 0.4166, 0.2591, 0.7055], ["O", "2i", 0.4592, 0.8535, 0.5706]], "relaxed_in": "r²SCAN+U+rVV10 (U = 2.5 eV on Fe)", "starting_structure": "a calculated one from the Materials Project"}, "ground_state": {"method": "r²SCAN+U+rVV10", "program": "our DFT code", "energy_above_hull_meV_per_atom": 73, "magnetic_order": "ferrimagnetic"}, "notes_on_the_results": {"notes": ["The remaining notes are on the crystal's structure and ground state.", "One compound that might be among its lowest competing phases, Fe₇S₈ (from the Materials Project, space group P3_121, with 45 atoms in its primitive cell), went uncalculated, so the energy above the hull may be too low.", "Its opposed Fe moments are equal, as in an antiferromagnet, and it counts as ferrimagnetic only because no symmetry relates their sites."]}, "run_times": {"this_property": ["Our DFT code, r²SCAN+U+rVV10 single point with Bader charges (32 atoms, 120 k-points, spin-polarised): 85 s on 16 vCPUs (AMD EPYC)."]}}